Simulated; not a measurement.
{"formula": "MgNiAl4O8", "space_group": "R3m", "property": "altermagnetism and spin splitting", "method": {"name": "r²SCAN+U (U = 2.4 eV on Ni)", "program": "dft", "known_error": "Its classing of a given order agreed with a second analysis for all 137 antiferromagnets in our tests, so it is as sure as the calculated order and structure."}, "notes": ["The remaining notes are on the crystal's structure and ground state.", "In our tests on oxides of divalent Mn or Ni, the gap in r²SCAN with a U was mostly too narrow, by up to 1.8 eV.", "r²SCAN+U can choose the wrong magnetic order, or give one to a crystal that really has none."], "values": {"is_altermagnet": false, "largest_spin_moment_within_a_sphere_μB": 1.66}, "structure": {"cell": {"a": 5.691, "c": 14.063}, "sites": [["Mg", "3a", 0, 0, 0], ["Ni", "3a", 0, 0, 0.3759], ["Al", "3a", 0, 0, 0.7565], ["Al", "9b", 0.1624, 0.8376, 0.2114], ["O", "3a", 0, 0, 0.1376], ["O", "3a", 0, 0, 0.6229], ["O", "9b", 0.1612, 0.8388, 0.4693], ["O", "9b", 0.1797, 0.8203, 0.9494]], "relaxed_in": "r²SCAN+U (U = 2.4 eV on Ni)", "starting_structure": "a calculated one from the Alexandria database"}, "ground_state": {"method": "r²SCAN+U", "program": "dft", "energy_above_hull_meV_per_atom": 36, "magnetic_order": "antiferromagnetic"}, "notes_on_the_results": {"notes": ["In the calculated order, spins are parallel out to 5.69 Å, and opposed in all of the Ni–Ni pairs at 5.72 Å and in all at 8.07 Å. The real crystal's pattern can be another.", "It isn't an altermagnet, since a translation takes one spin's atoms to the other's, which makes the two spins' bands the same at every k-point. None of the orders that were searched is one."]}}